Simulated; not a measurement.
{"formula": "Ta2VPd9", "space_group": "P4/mmm", "property": "relaxed structure and formation energy", "method": {"name": "r²SCAN", "program": "dft", "known_error": "On magnetic metals in our tests, it missed measured formation enthalpies by 0.08 eV per atom and volumes by 2% on average. Its competing phases and elements may have used any of our builds. Put on one zero, their energies agreed within 0.13 meV per atom in nine of ten, but about one magnetic run in fifty ended in another state."}, "notes": ["A learned potential took the relaxation's first steps, and DFT finished it. No distortion of lower symmetry was looked for, except any that an order of spins or orbitals brings, so the crystal may be unstable against one.", "The values with spin–orbit coupling rest on a further run, with no atom moved and the spins started along c. All the others leave it out.", "The hull is built from a list of measured and predicted phases of these elements, in the same method. Most of those were relaxed by a learned potential and then loosely by DFT, which in a few left the potential's cell as it was.", "In our tests the cohesive energies of 22 transition metals missed by 0.4 eV per atom on average, and a compound carries its elements' errors in proportion.", "The states at the Fermi level are averaged over about 0.1 eV.", "A label such as Pd1 counts that element's sites, in the structure's order.", "The formation energy is relative to bcc Ta, bcc V and fcc Pd (ferromagnetic in r²SCAN, unlike the real metal; the moments lower that metal by about 10 meV per Pd atom).", "Our list of phases has no other structure of this formula, so none was compared.", "r²SCAN can give a metal moments that are too large, or that the real one lacks, and can choose the wrong order."], "structure": {"cell": {"a": 3.936, "c": 11.751}, "sites": [["Ta", "2g", 0, 0, 0.3262], ["V", "1a", 0, 0, 0], ["Pd", "1c", 0.5, 0.5, 0], ["Pd", "2e", 0, 0.5, 0.5], ["Pd", "2h", 0.5, 0.5, 0.3369], ["Pd", "4i", 0, 0.5, 0.1703]], "relaxed_in": "r²SCAN", "before_relaxation": {"source": "a calculated one from the Alexandria database", "space_group": "P4/mmm", "cell": {"a": 3.96, "c": 11.869}, "sites": [["Ta", "2g", 0, 0, 0.3265], ["V", "1a", 0, 0, 0], ["Pd", "1c", 0.5, 0.5, 0], ["Pd", "2e", 0, 0.5, 0.5], ["Pd", "2h", 0.5, 0.5, 0.3362], ["Pd", "4i", 0, 0.5, 0.1703]]}}, "values": {"formation_energy_eV_per_atom": -0.378, "energy_above_hull_meV_per_atom": 41, "cohesive_energy_eV_per_atom": 5.17, "band_gap_eV": 0.0, "states_at_fermi_level_per_eV_per_atom": 0.22, "unenhanced_sommerfeld_coefficient_mJ_per_K2_per_mol_of_atoms": 0.52, "density_g_per_cm3": 12.5, "volume_Å3_per_atom": 15.17, "magnetic_order": "antiferromagnetic", "kind_of_order_is_decided_in_this_method": true, "net_moment_μB_per_formula_unit": 0.0, "formation_energy_with_spin_orbit_eV_per_atom": -0.379, "band_gap_with_spin_orbit_eV": 0.0, "states_at_fermi_level_with_spin_orbit_per_eV_per_atom": 0.23, "dimensions_of_bonding": 3, "is_polar": false, "nearest_neighbours_Å": {"Ta–Pd": 2.69, "Pd–Pd": 2.75, "V–Pd": 2.78}, "neighbours": {"Ta": "12 Pd (4 at 2.69, 4 at 2.79 and 4 at 2.84 Å) [cuboctahedron]", "V": "12 Pd (4 at 2.78 and 8 at 2.81 Å) [cuboctahedron]", "Pd1": "4 V at 2.78 Å and 8 Pd at 2.81 Å [cuboctahedron]", "Pd2": "8 Pd (4 at 2.75 and 4 at 2.78 Å) and 4 Ta at 2.84 Å [cuboctahedron]", "Pd3": "8 Pd (4 at 2.75 and 4 at 2.78 Å) and 4 Ta at 2.79 Å [cuboctahedron]", "Pd4": "2 Ta at 2.69 Å, 8 Pd (6 at 2.78 and 2 at 2.81 Å) and 2 V at 2.81 Å [cuboctahedron]"}, "shortest_distances_of_other_pairs_Å": {"Ta–V": 3.83, "Ta–Ta": 3.94, "V–V": 3.94}, "lowest_mixture_of_other_formulas": [{"formula": "TaPd3", "space_group": "I4/mmm", "share_of_atoms": 0.5, "formation_energy_eV_per_atom": -0.481, "structure_is_from": "the Materials Project"}, {"formula": "TaPd5", "space_group": "Cmmm", "share_of_atoms": 0.25, "formation_energy_eV_per_atom": -0.4, "structure_is_from": "Alexandria"}, {"formula": "VPd2", "space_group": "Immm", "share_of_atoms": 0.25, "formation_energy_eV_per_atom": -0.314, "structure_is_from": "the Materials Project"}], "energy_above_that_mixture_meV_per_atom": 41}, "run_times": {"relaxation_and_ground_state": ["The learned potential PET-OMat, first guess at the structure, which DFT may not use (12 atoms): 6 s on 4 vCPUs (AMD EPYC).", "r²SCAN single point, 5 runs (12 atoms): from 18 s (243 k-points, light settings) to 40 s (256 k-points, spin-polarised, light settings) on 4 vCPUs (Intel Xeon), summing to 2.5 min.", "r²SCAN single point, 5 runs (spin-polarised): from 23 s (12 atoms, 486 k-points) to 44 s (24 atoms, 128 k-points, light settings) on 16 vCPUs (Intel Xeon), summing to 2.7 min.", "r²SCAN relaxation, 2 runs (spin-polarised): 16 s (12 atoms, 196 k-points, 5 steps) and 35 s (24 atoms, 100 k-points, 3 steps) on 16 vCPUs (Intel Xeon).", "r²SCAN single point (12 atoms, 200 k-points, spin-polarised, light settings): 1.7 min on 4 vCPUs (Intel Xeon).", "r²SCAN single point, 4 runs (24 atoms, spin-polarised): from 36 s (98 k-points, light settings) to 11 min (243 k-points) on 16 vCPUs (Intel Xeon), summing to 22 min.", "r²SCAN relaxation (24 atoms, 100 k-points, spin-polarised, 4 steps): 11 min on 16 vCPUs (Intel Xeon).", "r²SCAN single point with band energies (24 atoms, 243 k-points, bands at 65 k-points, spin-polarised): 77 s on 16 vCPUs (Intel Xeon).", "r²SCAN single point with density of states (24 atoms, 64 k-points, 512-point k-mesh for the density of states, spin-polarised): 62 s on 16 vCPUs (Intel Xeon).", "r²SCAN+SOC single point with density of states (24 atoms, 64 k-points, 512-point k-mesh for the density of states): 4.8 min on 16 vCPUs (Intel Xeon).", "Together these used 12 vCPU-hours."]}}